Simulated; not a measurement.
{"material": "amorphous Si₆₇C₃₃ at 2.599 g/cm³", "nominal_atomic_percent": {"C": 33.0, "Si": 67.0}, "how_its_cells_were_made": "Learned potentials (NEPs) cooled 6 melts of about 100 atoms (starting temperature 3100 to 3500 K) at 29 to 120 K/ps, at the stated density. Of several coolings of each, the amorphous one of lowest energy was annealed by the learned potential PET-MAD. The amorphous ones were 5 from the NEP fitted to PBEsol. VASP, in r²SCAN+rVV10 without spin, then relaxed each glass's atoms at 0 K. Springs hindered gas molecules from forming while it was hot. The density is an input. So fast a quench leaves far more dangling bonds than a real film has, and the composition may really crystallise or unmix.", "remarks": ["Some of these results are doubtful; see the notes after them."], "cells": 5, "density": {"method": "It's an input.", "g_per_cm3": 2.6}, "pressure": {"method": "The static pressure at that density, in r²SCAN+rVV10 by our DFT code.", "known_error": "It was within 1.5 GPa of VASP's in 19 films. It depends on the quench, and isn't a prediction of a deposited film's stress.", "gpa": -4.7}, "thermal_conductivity": {"method": "Calculated by the harmonic theory of Allen and Feldman, in r²SCAN+rVV10 without spin, by our plane-wave PAW DFT code. That relaxed each cell's atoms again at its volume, to 0.003 eV/Å, and found its force constants by perturbation theory, at 500 eV and the k-point (¼, ¼, ¼). They were interpolated to 4×4×4 wavevectors, with the long-ranged forces of the Born charges. Those forces are left out in cells 2, 3, 4 and 5, where the filled and empty levels at that k-point, which may be a defect's, lie within 0.5 eV, and the levels there are smeared by 0.05 eV. A mode's diffusivity sums its couplings to the others by the heat flux, and we gave that sum's delta function a Gaussian's standard deviation of 1.3 to 1.4 meV, which is four spacings of the lower half of the modes. The modes have Bose–Einstein statistics, and the structure is frozen at every temperature. Anharmonicity, the long free paths of sound waves, any electrons' heat and a film's interfaces are left out.", "known_error": "It failed its check, and can read far too low. For 17 films of silicon nitride, silicon and carbon at room temperature, it gave a median 0.7 of the measured value, and 0.4 to 1.0 for eight in ten. It told them apart no better than one constant does. Hydrogenated silicon came out at a third of the measured value, and a bulk diamond-like carbon at under a tenth. Three carbon films read 0.8 to 1.5 at room temperature, and 0.4 to 0.9 at 100 K.", "numerical_tests": "In tests on ten networks' cells, more k-points moved the value at 300 K by 1% or less, and the Born charges' forces by up to 3%. Twice the atoms raised silicon's by 11%. VASP's force constants, with our own sum, agreed within about 1% in one cell.", "cautions": ["Some of these results are doubtful; see the notes after them."], "at_300_k_w_per_m_k": 0.903, "its_standard_error_over_the_cells": 0.02, "by_cell_at_300_k_w_per_m_k": {"1": 0.957, "2": 0.851, "3": 0.889, "4": 0.906, "5": 0.909}, "thermal_diffusivity_at_300_k_mm2_per_s": 0.466, "by_temperature_w_per_m_k": {"100 K": 0.432, "150 K": 0.637, "200 K": 0.766, "250 K": 0.849, "300 K": 0.903, "400 K": 0.965, "500 K": 0.998, "600 K": 1.02}, "notes_on_the_results": {"cautions": ["In cell 1, halving or doubling the Gaussian changes the value at 300 K by 10%.", "In every cell, halving or doubling the Gaussian changes the value at 100 K by 15 to 21%."]}}, "minimum_thermal_conductivity": {"method": "Cahill and Pohl's formula, for comparison, with the speeds of sound from Voigt's averages of VASP's r²SCAN+rVV10 elastic constants. For those a learned potential proposed how the ions follow a strain.", "known_error": "For 17 films, the value at 300 K was a median 0.75 of the measured one, and 0.55 to 1.5 for eight in ten. It told them apart no better than one constant does.", "longitudinal_and_transverse_speeds_km_per_s": [8.84, 5.49], "at_300_k_w_per_m_k": 1.4, "at_high_temperature_w_per_m_k": 1.8}, "thermodynamics": {"method": "Our harmonic sums over the same r²SCAN+rVV10 modes of our DFT code, at constant volume.", "known_error": "They weren't checked against measurements. They leave out anharmonicity, expansion, the glass transition and the configurational entropy.", "heat_capacity_j_per_g_k": {"100 K": 0.217, "150 K": 0.393, "200 K": 0.541, "250 K": 0.657, "300 K": 0.746, "400 K": 0.864, "500 K": 0.935, "600 K": 0.978}, "vibrational_entropy_at_300_k_j_per_k_and_mole_of_atoms": 14.1, "zero_point_energy_mev_per_atom": 83.8}, "vibrations": {"method": "Our sums over the same harmonic r²SCAN+rVV10 modes and Allen–Feldman diffusivities of our DFT code, with the cells pooled. A participation ratio is 1 where all atoms share a mode's energy equally.", "known_error": "They weren't checked against measurements. In four cells of various glasses, VASP's wavenumbers agreed within about 5 cm⁻¹ (root mean square). So small a cell describes the lowest band poorly, and overstates a localised mode's participation ratio.", "columns": ["per cent of the modes", "their mean diffusivity in mm²/s", "per cent of the conductivity at 300 K", "their mean participation ratio at Γ", "per cent of the infrared intensity at Γ, by the Born charges of cell 1"], "by_wavenumber_per_cm": {"0 to 50": [0.1, 6.074, 1.8, null, 0.0], "50 to 100": [1.3, 2.369, 9.6, 0.07, 0.0], "100 to 150": [3.9, 1.075, 12.7, 0.34, 0.4], "150 to 200": [7.8, 0.64, 14.9, 0.37, 0.6], "200 to 250": [8.7, 0.594, 14.8, 0.45, 0.7], "250 to 300": [9.0, 0.57, 14.0, 0.45, 0.7], "300 to 350": [9.0, 0.495, 11.6, 0.44, 1.4], "350 to 400": [8.0, 0.427, 8.3, 0.42, 1.7], "400 to 450": [7.5, 0.33, 5.6, 0.36, 1.6], "450 to 500": [7.3, 0.213, 3.2, 0.32, 1.5], "500 to 550": [5.5, 0.13, 1.4, 0.23, 2.2], "550 to 600": [3.7, 0.052, 0.3, 0.11, 2.0], "600 to 650": [4.5, 0.052, 0.4, 0.1, 6.0], "650 to 700": [5.4, 0.058, 0.4, 0.12, 15.4], "700 to 750": [5.7, 0.062, 0.4, 0.12, 20.5], "750 to 800": [5.2, 0.058, 0.3, 0.1, 14.1], "800 to 850": [3.5, 0.058, 0.2, 0.09, 19.3], "850 to 900": [2.5, 0.034, 0.1, 0.06, 8.8], "900 to 950": [1.0, 0.013, 0.0, 0.04, 1.1], "950 to 1000": [0.3, 0.002, 0.0, 0.02, 1.1], "1000 to 1050": [0.2, 0.001, 0.0, 0.02, 1.0]}}, "notes_on_the_results": {"remarks": ["1 of the 6 melts ended with crystallites or stacked layers, and is left out."]}, "run_times": ["r²SCAN+rVV10 relaxation, perturbation theory with a field and Allen–Feldman sums in our DFT code (100 atoms): 609 s on 16 vCPUs (AMD EPYC).", "r²SCAN+rVV10 relaxation, perturbation theory and Allen–Feldman sums in our DFT code, 4 runs (100 atoms): 527 to 606 s each on 16 vCPUs (AMD EPYC)."]}